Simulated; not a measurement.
{"material": "Pm-3m ScAl₃(100) on Pm-3m YAg(100)", "family": "joints between two conductors", "design": {"substrate": "YAg", "film": "ScAl3", "fit": 1}, "method": "One abrupt interface between two stoichiometric slabs in vacuum, at 0 K, with the film strained to the substrate. Indices are on the axes of each space group's standard setting. Each crystal was relaxed beforehand in r²SCAN+rVV10 in VASP. The learned potential PET-MAD ranked its faces and endings, and with D3 chose the arrangement, and but for magnetic metals and some other magnets set the film's thinning and inner displacements and each slab's far face, which DFT holds as they are. r²SCAN+rVV10 in our DFT code (PAW, 480 eV, dipole correction) relaxed up to 6 Å on each side of the interface, and the same atoms of each slab alone, for up to three pairs of endings. The values are those of the pair with the highest work of separation less the cost of its two cuts, which is the potential's less what the bare slabs gain in DFT.", "check_against_measurements": {"summary": "The works were compared with published values for 30 pairs. The 6 pairs of solid elements, whose values rest on estimated surface energies, were 0.27 J/m² off (root mean square), but the 24 of a metal on a carbide, nitride or boride, mostly measured as liquid drops and then raised by 28% (the median by which the solid metals' calculated surface energies exceed their liquids' measured surface tensions), were 1.3 J/m² too high on average, and their differences hardly beat predicting none (1.15 against 1.26 J/m²). The work functions of 41 faces, nearly all of elements, were 0.31 eV off, and 0.11 eV too low on average. Works between other compounds, and the distance, are unchecked. About a fifth of the library was added after this comparison: most of its magnets, ordered alloys and semimetals, every crystal of over 24 atoms, and those with Pr, Nd or a noble gas.", "properties": {"work of separation": {"bar": "missed, with an error in a change of 1.18 J/m², against a bar of 0.45 and 1.44 for predicting no change", "least_change_taken_as_resolved": "1.45 J/m²"}, "contact potential": {"bar": "missed, with an error in a change of 0.41 eV, against a bar of 0.30 and 0.82 for predicting no change", "least_change_taken_as_resolved": "0.45 eV"}}}, "warnings": ["Nothing tests whether the two crystals would react, or whether this interface could be grown. Other faces, endings or oxygen contents can give very different values."], "substrate": {"formula": "YAg", "space_group": "Pm-3m", "lattice_lengths_A": [3.61, 3.61, 3.61], "face": "(100)", "cells_in_the_ending": 1, "outer_planes_before_relaxing": "Y, Ag at 1.8 Å", "bare_work_function_eV": 3.35}, "film": {"formula": "ScAl3", "space_group": "Pm-3m", "lattice_lengths_A": [4.079, 4.079, 4.079], "face": "(100)", "cells_in_the_ending": 1, "outer_planes_before_relaxing": "Al₂, ScAl at 2.0 Å", "note": "The lattice lengths are the unstrained crystal's, and the bare levels the strained film's.", "bare_work_function_eV": 4.37}, "fit": "4 cells of ScAl₃(100) on 5 of YAg(100), with [001] along [012], in 65.2 Å² and 88 atoms; the film is strained by −1.1% and −1.1% in the plane and +0.9% along its normal", "values": {"work_of_separation_J_per_m2": 2.56, "shortest_distance_across_A": 2.84, "contact_potential_eV": 1.02}, "standard_errors": {}, "definitions": {"work_of_separation_J_per_m2": "The energy to part the interface into two relaxed slabs, with the film still strained.", "shortest_distance_across_A": "The shortest distance between an atom of the substrate and one of the film.", "contact_potential_eV": "The film's work function less the substrate's, on the bare faces that join."}, "search": ["the learned potential PET-MAD, with D3's dispersion, relaxed 32 placings of 4 pairs of endings, and has a work of separation of 2.73 J/m² for this one", "YAg ends, before relaxing and in one cell of its face, in Y, Ag at 1.8 Å", "ScAl₃ ends, before relaxing and in one cell of its face, in Al₂, ScAl at 2.0 Å"], "other_endings": ["in the same DFT with YAg ending in Ag, Y at 1.8 Å, which ranks 0.18 J/m² behind: contact potential +0.34 eV and work of separation 2.36 J/m² (its joined cell's furthest atom, of Ag, moved 0.58 Å)", "in the same DFT with ScAl₃ ending in ScAl, Al₂ at 2.0 Å, which ranks 0.57 J/m² behind: contact potential +0.31 eV and work of separation 1.95 J/m² (its joined cell's furthest atom, of Al, moved 0.41 Å)"], "bonding": "shortest distance across 2.84 Å (Al–Y, the film's atom first); contacts within 1.17 times their covalent radii and 0.7 Å of both atoms' shortest: Al–Y 27.6 per nm² at 2.84–3.52 Å", "structure": {"cell_A": [[3.61, 7.22, 0.0], [-7.22, 3.61, 0.0], [0.0, 0.0, 38.4]], "symbols": "Ag Y Ag Y Ag Y Ag Y Ag Y Ag Y Ag Y Ag Y Ag Y Ag Y Ag Y Ag Y Ag Y Ag Y Ag Y Ag Y Ag Y Ag Y Ag Y Ag Y Sc Al Al Al Sc Al Al Al Sc Al Al Al Sc Al Al Al Sc Al Al Al Sc Al Al Al Sc Al Al Al Sc Al Al Al Sc Al Al Al Sc Al Al Al Sc Al Al Al Sc Al Al Al", "substrate_atoms": 40, "positions_from_the_learned_potential_A": [[-1.8, 5.42, 6.51], [-3.61, 3.61, 8.22], [-1.8, 5.42, 10.04], [-3.61, 3.61, 11.83], [-1.8, 5.42, 13.63], [-3.6, 3.62, 15.43], [-1.65, 5.6, 17.23], [-3.43, 4.03, 19.0], [-1.8, 9.03, 6.51], [-3.61, 7.22, 8.22], [-1.8, 9.03, 10.04], [-3.61, 7.22, 11.83], [-1.8, 9.02, 13.63], [-3.62, 7.23, 15.47], [-1.69, 8.92, 17.17], [-4.08, 7.35, 19.2], [-5.41, 5.42, 6.51], [-3.61, 10.83, 8.22], [-5.41, 5.42, 10.04], [0.0, 0.0, 11.83], [-5.42, 5.42, 13.63], [-3.61, 10.8, 15.49], [-5.43, 5.42, 17.1], [-6.71, 3.38, 19.21], [1.81, 5.42, 6.51], [-0.0, 3.61, 8.22], [1.81, 5.42, 10.04], [-0.0, 3.61, 11.83], [1.8, 5.42, 13.63], [-0.02, 3.61, 15.42], [1.67, 5.45, 17.21], [-0.2, 3.15, 19.01], [-1.8, 1.81, 6.51], [-0.0, 7.22, 8.22], [-1.8, 1.81, 10.04], [-0.0, 7.22, 11.83], [-1.8, 1.8, 13.63], [0.01, 7.22, 15.35], [-1.9, 1.75, 17.07], [0.14, 7.36, 19.07], [-0.9, 5.33, 31.87], [1.81, 6.23, 31.89], [0.0, 7.14, 29.85], [0.91, 4.43, 29.85], [-0.9, 5.32, 27.77], [1.81, 6.23, 27.77], [0.0, 7.13, 25.75], [0.93, 4.42, 25.72], [-0.9, 5.29, 23.77], [1.83, 6.23, 23.67], [-0.01, 7.1, 21.9], [0.93, 4.54, 21.48], [-2.71, 1.72, 31.87], [0.0, 2.62, 31.89], [-1.8, 3.52, 29.85], [-0.89, 0.82, 29.85], [-2.7, 1.72, 27.77], [0.01, 2.62, 27.77], [-1.8, 3.52, 25.74], [-0.88, 0.81, 25.71], [-2.71, 1.75, 23.76], [0.0, 2.62, 23.52], [-1.81, 3.51, 21.6], [-1.06, 0.89, 21.48], [-4.51, 7.13, 31.87], [-1.8, 8.04, 31.89], [-3.61, 8.94, 29.85], [-2.7, 6.23, 29.85], [-4.51, 7.13, 27.77], [-1.8, 8.03, 27.77], [-3.61, 8.94, 25.71], [-2.72, 6.23, 25.72], [-4.52, 7.1, 23.64], [-1.82, 8.04, 23.66], [-3.61, 8.95, 21.67], [-2.54, 6.13, 21.46], [-6.32, 3.52, 31.87], [-3.61, 4.43, 31.89], [-5.41, 5.33, 29.85], [-4.5, 2.62, 29.85], [-6.31, 3.52, 27.77], [-3.6, 4.42, 27.77], [-5.41, 5.33, 25.7], [-4.53, 2.63, 25.72], [-6.3, 3.56, 23.63], [-3.6, 4.42, 23.52], [-5.41, 5.35, 21.32], [-4.52, 2.49, 21.44]], "relaxed_positions_A": [[-1.8, 5.42, 6.51], [-3.61, 3.61, 8.22], [-1.8, 5.42, 10.04], [-3.61, 3.61, 11.83], [-1.8, 5.42, 13.63], [-3.6, 3.61, 15.47], [-1.65, 5.58, 17.26], [-3.44, 3.99, 19.03], [-1.8, 9.03, 6.51], [-3.61, 7.22, 8.22], [-1.8, 9.03, 10.04], [-3.61, 7.22, 11.83], [-1.8, 9.02, 13.63], [-3.6, 7.22, 15.53], [-1.68, 8.94, 17.19], [-4.06, 7.32, 19.23], [-5.41, 5.42, 6.51], [-3.61, 10.83, 8.22], [-5.41, 5.42, 10.04], [0.0, 0.0, 11.83], [-5.42, 5.42, 13.63], [-3.62, 10.81, 15.52], [-5.44, 5.41, 17.16], [-6.76, 3.41, 19.23], [1.81, 5.42, 6.51], [-0.0, 3.61, 8.22], [1.81, 5.42, 10.04], [0.0, 3.61, 11.83], [1.8, 5.42, 13.63], [-0.01, 3.63, 15.47], [1.66, 5.48, 17.25], [-0.19, 3.22, 19.05], [-1.8, 1.81, 6.51], [-0.0, 7.22, 8.22], [-1.8, 1.81, 10.04], [0.0, 7.22, 11.83], [-1.8, 1.8, 13.63], [0.01, 7.22, 15.38], [-1.89, 1.72, 17.14], [0.09, 7.35, 19.12], [-0.9, 5.33, 31.97], [1.81, 6.23, 32.0], [0.01, 7.13, 29.95], [0.91, 4.43, 29.95], [-0.9, 5.32, 27.87], [1.81, 6.23, 27.87], [0.01, 7.13, 25.86], [0.92, 4.41, 25.82], [-0.89, 5.3, 23.83], [1.83, 6.23, 23.75], [-0.0, 7.1, 21.95], [0.94, 4.51, 21.55], [-2.7, 1.72, 31.97], [0.01, 2.62, 32.0], [-1.8, 3.52, 29.95], [-0.89, 0.82, 29.95], [-2.7, 1.71, 27.87], [0.01, 2.62, 27.87], [-1.8, 3.52, 25.84], [-0.88, 0.81, 25.81], [-2.71, 1.73, 23.82], [0.0, 2.61, 23.6], [-1.81, 3.51, 21.67], [-1.06, 0.9, 21.54], [-4.51, 7.13, 31.97], [-1.8, 8.04, 32.0], [-3.6, 8.94, 29.95], [-2.7, 6.23, 29.95], [-4.51, 7.13, 27.87], [-1.8, 8.03, 27.87], [-3.6, 8.93, 25.82], [-2.71, 6.23, 25.81], [-4.51, 7.11, 23.71], [-1.82, 8.03, 23.74], [-3.6, 8.95, 21.7], [-2.54, 6.13, 21.52], [-6.31, 3.52, 31.97], [-3.6, 4.43, 32.0], [-5.41, 5.33, 29.95], [-4.5, 2.62, 29.95], [-6.31, 3.52, 27.87], [-3.6, 4.42, 27.87], [-5.41, 5.32, 25.79], [-4.52, 2.63, 25.82], [-6.3, 3.54, 23.7], [-3.6, 4.42, 23.59], [-5.41, 5.34, 21.4], [-4.53, 2.51, 21.5]], "largest_force_eV_per_A": 0.015}, "run_times": ["structure search with the learned potential PET-MAD and D3 (88 atoms): 181 s on 16 vCPUs (AMD EPYC).", "r²SCAN+rVV10 relaxation of a slab in our DFT code, 5 runs (48 to 88 atoms): 41 to 191 s each on 16 vCPUs (Intel Xeon).", "r²SCAN+rVV10 single point of a slab in our DFT code, 6 runs (40 to 88 atoms): 11 to 122 s each on 16 vCPUs (AMD EPYC).", "r²SCAN+rVV10 relaxation of a slab in our DFT code, 2 runs (40 atoms): 35 to 99 s each on 16 vCPUs (AMD EPYC).", "r²SCAN+rVV10 single point of a slab in our DFT code (40 atoms): 264 s on 16 vCPUs (Intel Xeon)."]}